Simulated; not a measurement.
{"formula": "BiRh2Se2", "space_group": "P2_1/m", "property": "Bader charges", "method": {"name": "r²SCAN, with Bader's analysis of the density", "program": "our DFT code", "known_error": "In our tests on over 100 crystals, our DFT code's and VASP's mean charges of an element differed by 0.01 e in the median, and by about 0.3 e at most, in perchlorates, where our DFT code's match a calculation with all the electrons."}, "notes": ["Sites are numbered by element in the order of the structure's list, and are given only where an element's atoms differ by 0.05 e or more.", "A Bader charge is not an oxidation state: in a salt it's usually smaller, and in an alloy it also counts how the atoms share the space.", "Our own script averages the atoms' charges, and gives any maximum of the density on a bond between two like atoms of a non-metal or metalloid to those atoms.", "Electrons between the atoms, as in an electride, count as an atom's unless the density has a maximum there.", "The values leave out spin–orbit coupling."], "structure": {"cell": {"a": 6.364, "b": 3.862, "c": 8.867, "beta": 103.92}, "sites": [["Bi", "2e", 0.0234, 0.25, 0.346], ["Rh", "2e", 0.6795, 0.25, 0.4908], ["Rh", "2e", 0.8538, 0.25, 0.8327], ["Se", "2e", 0.2225, 0.25, 0.0057], ["Se", "2e", 0.4682, 0.25, 0.6876]], "relaxed_in": "r²SCAN", "starting_structure": "a calculated one from the Alexandria database"}, "values": {"mean_charges_e": {"Bi": 0.5, "Rh": -0.03, "Se": -0.22}, "charges_of_unlike_sites_e": {"Rh1": -0.09, "Rh2": 0.03}, "mean_basin_volumes_Å3": {"Bi": 23.9, "Rh": 16.7, "Se": 24.2}}, "ground_state": {"method": "r²SCAN", "program": "our DFT code", "energy_above_hull_meV_per_atom": 115, "magnetic_order": "none"}, "run_times": {"this_property": ["Our DFT code, r²SCAN single point with Bader charges (10 atoms, 432 k-points): 31 s on 16 vCPUs (Intel Xeon)."]}}